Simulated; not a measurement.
{"material": "amorphous SiO₂/largely crystalline HfO₂ with an oxide layer of 75% Sr and 25% Ga", "family": "dipole layers between amorphous silica and largely crystalline hafnia", "design": {"dopant": "Sr", "codopant": "Ga", "share": 25}, "added_cations_1e14_per_cm2": {"Ga": 1.81, "Sr": 5.44}, "method": "Learned potentials made this structure. NEP89 quenched the two films, and PET-MAD relaxed them, and then, with every mass set to 25 u, melted the middle of the stack at 5000 K, held it at 3200 K for 4.5 ps, cooled it to 1400 K in 9 ps and then to 100 K, and relaxed it. r²SCAN at 500 eV (PAW, Γ point, dipole correction) then relaxed it for up to 12 steps, towards 0.12 eV/Å. Atoms tagged 0 stayed where the potentials put them, and those tagged 2 moved as one body. The undoped stacks' and crystalline oxides' values were calculated beforehand in the DFT code, with the same PAW files. A threshold shift is the vacuum step of a blank, which is the same stack with a layer of HfO₂, less this stack's.", "check_against_measurements": "This method missed its check: for six elements, differences between mean shifts were 0.32 V off, where 0.25 was allowed and predicting no change gives 0.44. That supports a large change's direction, and not its size. The other quantities are unchecked. No measured shift was compared for Ga. Measured with Sr alone, in other stacks: the most negative of five caps of unknown dose (Kirsch et al., Applied Physics Letters, 2008), whose shifts were 0.25 to 0.6 V in size (Sivasubramani et al., VLSI Symposium 2007).", "limits": "There is no silicon channel, gate metal or fixed charge, and the layer was put at the interface by hand. The potentials have no explicit long-range electrostatics. PET-MAD's energies favour large dipoles more than r²SCAN's do, so it probably exaggerates differences between layers. The slab's free faces can set its gap. The melt's height is fixed by an assumed volume for each oxide, which the added thickness mostly repeats.", "note": "This is one small glass. Its step scatters from glass to glass by 0.6 to 1.2 V, depending on the layer, so only the mean of many is a prediction. A state's shares are as the DFT code divides it among the atoms, and another division would give other shares.", "zero_of_the_shifts": "The blank only adds HfO₂ to HfO₂, which should shift nothing, yet its vacuum step lies 0.26 ± 0.05 V from that of the stack with no layer, for an unknown cause. So the zero of these shifts is unsure by about that much, and those from the blank were mostly more negative than the measured ones.", "threshold_shift_of_all_cells_V": {"mean": -0.777, "standard_error": 0.074, "cells": 128, "mean_from_the_stack_with_no_layer": -0.512}, "r2SCAN": {"vacuum_step_hafnia_less_silica_eV": 0.665, "slab_gap_eV": 3.253, "highest_filled_state_shares": {"O": 0.95, "Si": 0.0, "Hf": 0.05, "Sr": 0.0, "Ga": 0.0}, "lowest_empty_state_shares": {"O": 0.67, "Si": 0.26, "Hf": 0.0, "Sr": 0.06, "Ga": 0.01}, "threshold_shift_V": -2.49, "largest_force_left_eV_per_angstrom": 0.783, "dopants": {"Ga": {"effective_coordination_number": 3.82, "oxygen_bond_angstrom": 1.863, "share_of_its_oxygens_on_Si": 0.38, "share_of_its_oxygens_on_Hf": 0.5}, "Sr": {"effective_coordination_number": 4.49, "oxygen_bond_angstrom": 2.478, "share_of_its_oxygens_on_Si": 0.52, "share_of_its_oxygens_on_Hf": 0.43}}, "Si_O_Si_bridges": 44, "oxygens_on_one_Si": 8, "O_O_bonds": 0}, "structure_from_the_learned_potentials": {"cell_angstrom": [10.5, 10.5, 29.0], "elements": "O Si O O O O O O Si Si O O O Si O O O Si O O Si O O O Si Si O Si Si Si Si O O O O O O Si Si O Si O Si O O O O O Si Si O O O Si O O O Si O O Si O Si O O Si Si O O O O O Hf O O O Hf O O O O O O O O O Hf O Hf O O O O O O O Hf O O O O O Hf O Hf O O O Hf O Hf Hf Hf O O O Hf O Hf Hf O O O Hf Hf O Hf O Hf O O Hf O O O Hf O Hf Hf Hf O Hf O O Sr Sr Sr Ga Sr O Sr O Ga Sr O O O O O O O", "tags": "11000011000111110101000110110001100010001001010111000100100101010110100021211122221122221212212211122111121222221212111121122122212211111212211111111111111111111", "positions_angstrom": [[0.403, 4.135, 12.108], [0.826, 1.089, 9.362], [7.84, 9.416, 5.736], [8.157, 5.403, 7.525], [1.144, 0.239, 5.982], [3.814, 4.537, 5.723], [7.078, 8.79, 10.237], [6.864, 0.932, 9.755], [5.002, 1.686, 6.258], [2.759, 5.348, 6.686], [5.724, 2.92, 5.512], [3.51, 9.546, 12.665], [4.815, 10.007, 10.436], [4.807, 10.351, 12.199], [6.0, 5.925, 14.28], [6.049, 6.987, 11.883], [7.448, 3.324, 9.033], [9.639, 5.118, 11.687], [1.737, 1.59, 8.105], [6.18, 9.498, 12.659], [8.158, 5.497, 5.897], [0.932, 2.723, 5.784], [3.029, 6.828, 6.104], [9.211, 4.902, 10.058], [9.914, 8.194, 11.813], [9.995, 9.21, 8.788], [9.993, 8.498, 10.222], [1.299, 2.905, 11.519], [6.322, 9.556, 6.302], [4.019, 7.942, 6.72], [8.679, 4.283, 8.575], [4.768, 5.42, 10.139], [8.434, 4.842, 12.735], [1.177, 5.092, 6.584], [6.14, 9.698, 7.92], [0.122, 8.522, 5.74], [9.398, 0.838, 12.975], [4.744, 5.787, 8.582], [5.435, 4.437, 5.967], [9.903, 0.354, 8.838], [5.159, 6.069, 12.91], [5.652, 0.36, 5.641], [0.051, 3.935, 6.362], [4.989, 4.47, 12.416], [9.838, 3.474, 7.757], [5.168, 2.881, 10.216], [8.956, 8.503, 7.776], [1.627, 0.102, 10.276], [0.398, 0.431, 13.161], [6.218, 2.295, 9.143], [4.578, 7.365, 8.156], [5.369, 8.294, 5.888], [9.338, 4.465, 5.408], [6.92, 8.346, 11.814], [8.583, 6.984, 5.497], [2.973, 9.179, 6.629], [0.506, 2.463, 10.183], [1.333, 9.26, 6.586], [5.412, 1.902, 7.803], [2.802, 3.578, 11.234], [9.041, 8.372, 6.154], [5.109, 1.334, 12.623], [1.845, 1.586, 6.485], [8.417, 8.231, 12.395], [5.596, 4.886, 7.529], [4.348, 4.025, 10.99], [6.196, 9.954, 9.533], [3.397, 1.702, 6.075], [0.477, 9.194, 12.581], [3.217, 5.222, 8.268], [0.969, 8.95, 8.143], [6.674, 5.241, 5.268], [6.534, 7.748, 23.306], [4.231, 7.783, 18.114], [10.49, 6.009, 23.679], [3.17, 6.193, 16.159], [8.127, 9.518, 18.482], [9.409, 2.485, 20.107], [2.432, 9.506, 23.726], [5.237, 9.497, 23.675], [2.751, 4.25, 21.902], [0.031, 4.261, 21.716], [7.086, 3.201, 14.764], [6.689, 9.516, 19.884], [2.433, 6.0, 23.72], [8.006, 0.751, 21.915], [6.532, 0.749, 23.302], [7.678, 9.502, 23.732], [0.299, 4.316, 19.577], [0.037, 0.752, 21.719], [6.86, 7.966, 17.863], [10.482, 2.513, 23.67], [2.756, 0.75, 21.911], [1.695, 7.777, 18.009], [5.287, 7.742, 21.717], [8.009, 7.755, 21.921], [2.913, 9.456, 18.303], [3.017, 2.349, 16.044], [1.393, 2.472, 19.741], [5.28, 4.247, 21.709], [2.426, 2.505, 23.721], [9.37, 0.739, 18.13], [5.509, 0.754, 19.622], [9.385, 9.506, 20.079], [2.849, 2.563, 18.31], [0.039, 7.766, 21.726], [4.181, 0.85, 18.125], [8.003, 4.256, 21.909], [3.871, 6.0, 22.193], [7.674, 2.502, 23.721], [9.121, 6.005, 22.205], [1.283, 4.254, 23.299], [2.865, 6.016, 18.167], [5.286, 0.744, 21.714], [1.41, 9.55, 19.753], [5.236, 5.993, 23.671], [5.577, 7.725, 19.586], [9.355, 7.792, 18.11], [0.293, 7.725, 19.566], [8.205, 5.976, 18.058], [5.232, 2.5, 23.668], [6.85, 3.925, 17.901], [4.224, 4.128, 17.969], [1.289, 7.755, 23.309], [1.283, 0.754, 23.304], [4.18, 5.964, 19.964], [3.872, 9.501, 22.198], [7.678, 5.998, 23.73], [9.116, 2.506, 22.196], [1.636, 0.742, 17.792], [10.488, 9.513, 23.69], [3.867, 2.501, 22.191], [4.117, 2.54, 20.037], [8.023, 5.895, 16.083], [4.149, 9.51, 20.026], [8.146, 2.48, 18.544], [6.695, 5.976, 19.49], [6.529, 4.25, 23.297], [0.298, 0.741, 19.565], [9.125, 9.506, 22.21], [2.757, 7.753, 21.914], [5.528, 4.225, 19.526], [1.682, 4.28, 17.972], [1.43, 6.018, 19.771], [7.428, 2.141, 12.665], [2.979, 4.442, 14.679], [2.663, 8.677, 10.583], [2.216, 0.697, 15.938], [5.577, 2.255, 16.298], [6.896, 0.795, 17.954], [5.348, 7.52, 16.004], [3.676, 6.583, 13.222], [7.582, 4.917, 14.596], [2.28, 8.31, 14.385], [6.682, 2.462, 19.952], [10.356, 6.618, 11.918], [1.054, 0.122, 14.629], [9.414, 6.01, 20.006], [9.368, 4.202, 18.14], [1.394, 1.677, 12.59], [3.2, 9.63, 16.195]]}, "structure_after_r2SCAN": {"cell_angstrom": [10.5, 10.5, 29.0], "elements": "O Si O O O O O O Si Si O O O Si O O O Si O O Si O O O Si Si O Si Si Si Si O O O O O O Si Si O Si O Si O O O O O Si Si O O O Si O O O Si O O Si O Si O O Si Si O O O O O Hf O O O Hf O O O O O O O O O Hf O Hf O O O O O O O Hf O O O O O Hf O Hf O O O Hf O Hf Hf Hf O O O Hf O Hf Hf O O O Hf Hf O Hf O Hf O O Hf O O O Hf O Hf Hf Hf O Hf O O Sr Sr Sr Ga Sr O Sr O Ga Sr O O O O O O O", "tags": "11000011000111110101000110110001100010001001010111000100100101010110100021211122221122221212212211122111121222221212111121122122212211111212211111111111111111111", "positions_angstrom": [[0.516, 4.184, 12.006], [0.833, 1.058, 9.36], [7.84, 9.416, 5.736], [8.157, 5.403, 7.525], [1.144, 0.239, 5.982], [3.814, 4.537, 5.723], [7.197, 8.842, 10.216], [6.948, 0.916, 9.689], [5.002, 1.686, 6.258], [2.759, 5.348, 6.686], [5.724, 2.92, 5.512], [3.496, 9.766, 12.661], [4.925, 9.984, 10.488], [4.945, 10.245, 12.225], [6.129, 5.997, 13.99], [6.342, 6.728, 11.532], [7.448, 3.324, 9.033], [9.768, 5.165, 11.546], [1.737, 1.59, 8.105], [6.051, 9.051, 12.722], [8.158, 5.497, 5.897], [0.932, 2.723, 5.784], [3.029, 6.828, 6.104], [9.323, 4.942, 9.945], [9.977, 8.187, 11.778], [9.995, 9.21, 8.788], [9.978, 8.488, 10.199], [1.362, 2.926, 11.414], [6.322, 9.556, 6.302], [4.019, 7.942, 6.72], [8.679, 4.283, 8.575], [4.843, 5.317, 10.086], [8.506, 4.854, 12.461], [1.177, 5.092, 6.584], [6.14, 9.698, 7.92], [0.122, 8.522, 5.74], [9.507, 0.797, 12.54], [4.744, 5.787, 8.582], [5.435, 4.437, 5.967], [9.903, 0.354, 8.838], [5.276, 6.038, 12.623], [5.652, 0.36, 5.641], [0.051, 3.935, 6.362], [5.015, 4.384, 12.366], [9.838, 3.474, 7.757], [5.215, 2.763, 10.251], [8.956, 8.503, 7.776], [1.609, 0.05, 10.275], [0.486, 0.429, 12.909], [6.245, 2.262, 9.127], [4.578, 7.365, 8.156], [5.369, 8.294, 5.888], [9.338, 4.465, 5.408], [7.02, 8.185, 11.714], [8.583, 6.984, 5.497], [2.973, 9.179, 6.629], [0.5, 2.454, 10.14], [1.333, 9.26, 6.586], [5.412, 1.902, 7.803], [2.844, 3.562, 11.07], [9.041, 8.372, 6.154], [5.61, 1.106, 12.714], [1.845, 1.586, 6.485], [8.488, 8.197, 12.373], [5.596, 4.886, 7.529], [4.398, 3.962, 10.938], [6.256, 9.949, 9.526], [3.397, 1.702, 6.075], [0.574, 9.166, 12.5], [3.217, 5.222, 8.268], [0.969, 8.95, 8.143], [6.674, 5.241, 5.268], [7.001, 8.272, 22.431], [4.632, 8.298, 17.312], [10.957, 6.534, 22.804], [3.485, 6.718, 15.431], [8.567, 10.038, 17.584], [9.817, 3.014, 19.159], [2.899, 10.03, 22.852], [5.704, 10.021, 22.801], [3.218, 4.774, 21.028], [0.498, 4.785, 20.841], [7.583, 3.27, 14.58], [7.166, 10.044, 19.018], [2.9, 6.524, 22.845], [8.474, 1.275, 21.04], [7.0, 1.273, 22.428], [8.146, 10.026, 22.857], [0.713, 4.804, 18.674], [0.504, 1.277, 20.844], [7.279, 8.468, 16.986], [10.95, 3.037, 22.795], [3.224, 1.275, 21.036], [2.092, 8.36, 17.109], [5.754, 8.267, 20.842], [8.476, 8.28, 21.046], [3.355, 9.99, 17.585], [3.31, 2.722, 15.259], [1.838, 3.013, 18.905], [5.747, 4.771, 20.835], [2.894, 3.029, 22.846], [9.79, 1.261, 17.224], [5.993, 1.284, 18.76], [9.833, 10.037, 19.184], [3.31, 3.075, 17.526], [0.506, 8.291, 20.852], [4.596, 1.35, 17.319], [8.47, 4.781, 21.034], [4.338, 6.524, 21.318], [8.141, 3.026, 22.846], [9.588, 6.53, 21.33], [1.75, 4.778, 22.424], [3.326, 6.523, 17.416], [5.753, 1.268, 20.84], [1.85, 10.054, 18.976], [5.703, 6.517, 22.796], [6.042, 8.273, 18.744], [9.803, 8.339, 17.215], [0.712, 8.265, 18.687], [8.612, 6.484, 17.273], [5.699, 3.025, 22.793], [7.348, 4.687, 17.137], [4.603, 4.709, 17.212], [1.756, 8.28, 22.434], [1.75, 1.278, 22.429], [4.633, 6.505, 19.142], [4.339, 10.025, 21.323], [8.146, 6.522, 22.855], [9.584, 3.03, 21.321], [2.058, 1.227, 17.075], [10.956, 10.038, 22.815], [4.334, 3.025, 21.316], [4.597, 3.051, 19.184], [8.551, 6.401, 15.274], [4.636, 10.04, 19.191], [8.543, 3.03, 17.532], [7.144, 6.565, 18.756], [6.996, 4.774, 22.423], [0.691, 1.267, 18.71], [9.592, 10.03, 21.335], [3.224, 8.277, 21.039], [5.988, 4.792, 18.692], [2.099, 4.762, 17.031], [1.853, 6.53, 18.872], [7.772, 2.367, 12.349], [2.667, 4.835, 14.403], [2.713, 8.576, 10.804], [2.464, 1.103, 15.226], [5.686, 1.9, 15.158], [7.294, 1.251, 17.042], [5.683, 8.061, 15.17], [3.862, 6.749, 12.623], [7.757, 5.058, 14.359], [2.181, 8.455, 14.558], [7.139, 2.992, 18.977], [10.493, 6.635, 11.816], [1.018, 0.248, 14.438], [9.857, 6.514, 19.102], [9.844, 4.699, 17.192], [1.5, 1.718, 12.477], [3.68, 10.192, 15.461]]}, "run_times": ["melt and quench of 2 cells with the learned potential PET-MAD, 64 runs (161 atoms): 2,079 to 7,228 s each on 4 vCPUs (AMD EPYC, Intel Xeon).", "r²SCAN relaxation, 128 runs (161 atoms): 100 to 903 s each on 16 vCPUs (AMD EPYC, Intel Xeon).", "HSE06 single point, 4 runs (161 atoms): 386 to 603 s each on 16 vCPUs (AMD EPYC)."]}